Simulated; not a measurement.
{"formula": "C2H4K2N8O2", "space_group": "P2_1/c", "property": "band gap", "method": {"name": "HSE06, without phonons or spin–orbit coupling, but for the values that name the coupling", "program": "dft"}, "notes": ["Coordinates of k are in the reciprocal axes of the conventional cell."], "values": {"band_gap_eV": 5.46, "gap_type": "indirect", "valence_top_at": "zone-boundary point k = (0.5, 0, 0)", "conduction_bottom_at": "Γ", "least_direct_gap_eV": 5.62, "least_direct_gap_at": "zone-boundary point k = (0.5, 0, 0)", "band_gap_with_spin_orbit_eV": 5.46}, "structure": {"cell": {"a": 3.773, "b": 11.276, "c": 9.631, "beta": 92.49}, "sites": [["K", "4e", 0.2409, 0.0961, 0.1674], ["C", "4e", 0.0831, 0.5574, 0.9948], ["O", "4e", 0.2755, 0.0802, 0.8749], ["N", "4e", 0.1129, 0.6171, 0.8758], ["N", "4e", 0.2267, 0.6176, 0.1031], ["N", "4e", 0.2798, 0.7175, 0.9124], ["N", "4e", 0.3458, 0.7174, 0.0474], ["H", "4e", 0.1391, 0.0989, 0.7881], ["H", "4e", 0.4229, 0.1515, 0.8904]], "relaxed_in": "r²SCAN+rVV10", "starting_structure": "a calculated one from the Materials Cloud three-dimensional crystals database, as copied in the data set Massive Atomic Diversity"}, "ground_state": {"method": "r²SCAN+rVV10", "program": "dft", "energy_above_hull_meV_per_atom": 174, "band_gap_eV": 4.53, "magnetic_order": "none"}, "notes_on_the_results": {"notes": ["Spin–orbit coupling doesn't change the gap in r²SCAN on this structure, and so is taken not to change HSE06's."], "on_the_method": {"known_error": "In our tests on crystals other than halides to which it gave 4 to 6 eV, HSE06 missed 14 measured band gaps by 0.4 eV on average, nearly always too narrow, and 28 edges of absorption by as much, either way."}}, "run_times": {"this_property": ["HSE06 single point with band energies (36 atoms, 12 k-points, bands at 4 k-points): 39 s on 16 vCPUs (AMD EPYC).", "r²SCAN single point (36 atoms, 24 k-points): 18 s on 4 vCPUs (AMD EPYC).", "r²SCAN single point (36 atoms, 96 k-points): 13 s on 16 vCPUs (AMD EPYC).", "r²SCAN single point with band energies, 2 runs (36 atoms, 24 k-points): 12 s (bands at 10 k-points) and 24 s (bands at 86 k-points) on 16 vCPUs (AMD EPYC).", "r²SCAN+SOC single point with band energies (36 atoms, 24 k-points, with a search for the band edges over many further k-points): 32 s on 16 vCPUs (AMD EPYC).", "Together these used 33 vCPU-minutes.", "Of these, the runs added for a study of the band edges with spin–orbit coupling (methods run: r²SCAN, r²SCAN+SOC) used 23 vCPU-minutes.", "A calculation may also rest on runs that weren't added for it."]}}